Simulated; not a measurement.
{"formula": "CuPtGaO4", "space_group": "Imma", "property": "refractive index and optical absorption", "method": {"name": "r²SCAN by independent particles, moved to HSE06's gap, without excitons, local fields, phonons or spin–orbit coupling", "program": "dft", "known_error": "In our tests on 54 crystals with direct gaps over 1.2 eV, it missed the refractive index measured below the gap by 3% on average, while Abbe numbers were about a quarter too high, and absorption near the edge was often only half the measured."}, "notes": ["The onsets share the error of HSE06's gap. We have no test on such crystals, and in our tests on nine compounds of Pd, Pt or Ir without moments, none an oxide, fluoride or chloride, HSE06 missed the measured gap by 0.3 eV on average, either way.", "Coordinates of k are in the reciprocal axes of the conventional cell.", "The remaining notes are on the crystal's structure and ground state.", "r²SCAN binds monovalent Cu in oxides too weakly against divalent Cu and the metal, by about 0.1 eV for each Cu atom in our test against measurement. So it makes Cu₂O unstable against CuO and Cu, though the real one is stable.", "r²SCAN puts Cu's and Ag's filled d levels too high, so such a compound's gap is typically 0.8 to 1.5 eV too narrow, and can close."], "caution": "Some of these results are doubtful; see the notes after them.", "values": {"refractive_index_at_long_wavelengths": 2.78, "electronic_permittivity": 7.74, "refractive_index_at_589_nm": 3.91, "refractive_index_at_589_nm_by_polarisation": {"along a": 4.23, "along b": 3.75, "along c": 3.79}, "birefringence_at_long_wavelengths": 0.16, "birefringence_at_589_nm": 0.48, "abbe_number": null, "onset_of_direct_absorption_at_1_per_μm_eV": 1.8, "onset_above_band_gap_eV": 0.37, "onset_of_direct_absorption_at_10_per_μm_eV": 1.97, "direct_absorption_at_589_nm_per_μm": 18, "efficiency_of_an_ideal_solar_cell_0.5_μm_thick_by_direct_absorption_percent": 20.5}, "structure": {"cell": {"a": 5.892, "b": 6.158, "c": 8.517}, "sites": [["Cu", "4e", 0, 0.25, 0.6358], ["Pt", "4a", 0, 0, 0], ["Ga", "4c", 0.25, 0.25, 0.25], ["O", "8h", 0, 0.033, 0.239], ["O", "8i", 0.2281, 0.25, 0.0141]], "relaxed_in": "r²SCAN", "starting_structure": "a calculated one from the Alexandria database"}, "ground_state": {"method": "r²SCAN", "program": "dft", "energy_above_hull_meV_per_atom": 76, "magnetic_order": "none"}, "notes_on_the_results": {"notes": ["Every transition is moved up by 0.96 eV, which makes the least direct gap 1.63 eV, as in HSE06. The band gap in HSE06 is 1.44 eV, and without phonons nothing is absorbed between the two.", "The transition across r²SCAN's least direct gap, at the zone-boundary point k = (0, 0, 1), is forbidden or nearly so: its Kane energy 2|p|²/m is under 0.01 eV. No transition at that point up to 3.0 eV higher has a mean Kane energy of 1 eV.", "The polarisations' onsets lie close together: their spread, from where one reaches 1 per μm to where all do, is 0.05 eV.", "Up to 9 eV, the mean ε₂, smoothed by 0.1 eV, has peaks of 11 at 2.3 eV, 11 at 2.9 eV, 2.5 at 5.1 eV and 8.7 at 6.8 eV.", "Light of 589 nm lies above the direct gap, so the index there is the real part of a complex one, which we haven't tested and which can change fast with the wavelength. The mean index doesn't rise from 656 nm to 486, where it is 3.78 and 2.90, so it has no Abbe number.", "Sunlight (AM1.5G) offers 31.4 mA/cm² above the band gap of 1.44 eV, of which a film 500 nm thick on a mirror, with no reflection at its front, absorbs 19.8 by direct transitions. With only the radiative loss of a perfect absorber with that gap, a film's efficiency would be 20.5%. That is as uncertain as the absorption near the edge.", "The shift exceeds the gap that it corrects, so the strength of the absorption near the edge is uncertain. If p, d or f levels of Pt form a band edge, spin–orbit coupling mixes them, which can brighten a weak or forbidden transition, though not one that parity forbids."]}, "run_times": {"this_property": ["HSE06 single point with band energies (14 atoms, 5×5×5 k-mesh, bands at 6 k-points): 29 s on 16 vCPUs (AMD EPYC).", "r²SCAN single point with independent-particle optics (14 atoms, 192 k-points, 121 bands, k·p interpolation between the k-points): 61 s on 4 vCPUs (AMD EPYC).", "r²SCAN single point with independent-particle optics (14 atoms, 192 k-points, 1 k-point for the optics, 28 empty bands): 23 s on 4 vCPUs (AMD EPYC).", "Together these used 13 vCPU-minutes."]}}